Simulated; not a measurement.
{"formula": "Y4Ni3Bi8", "space_group": "P-4m2", "property": "Bader charges", "method": {"name": "r²SCAN+rVV10, with Bader's analysis of the density", "program": "our DFT code", "known_error": "In our tests on over 100 crystals, our DFT code's and VASP's mean charges of an element differed by 0.01 e in the median, and by about 0.3 e at most, in perchlorates, where our DFT code's match a calculation with all the electrons."}, "notes": ["Sites are numbered by element in the order of the structure's list, and are given only where an element's atoms differ by 0.05 e or more.", "A Bader charge is not an oxidation state: in a salt it's usually smaller, and in an alloy it also counts how the atoms share the space.", "Our own script averages the atoms' charges, and gives any maximum of the density on a bond between two like atoms of a non-metal or metalloid to those atoms.", "Electrons between the atoms, as in an electride, count as an atom's unless the density has a maximum there.", "The values leave out spin–orbit coupling."], "values": {"mean_charges_e": {"Y": 1.64, "Ni": -0.5, "Bi": -0.63}, "charges_of_unlike_sites_e": {"Ni1": -0.46, "Ni2": -0.46, "Ni3": -0.58, "Bi1": -0.57, "Bi2": -0.57, "Bi3": -0.8, "Bi4": -0.59}, "mean_basin_volumes_Å3": {"Y": 16.9, "Ni": 15.8, "Bi": 32.6}}, "structure": {"cell": {"a": 4.475, "c": 18.778}, "sites": [["Y", "2g", 0, 0.5, 0.1143], ["Y", "2g", 0, 0.5, 0.6128], ["Ni", "1a", 0, 0, 0], ["Ni", "1b", 0.5, 0.5, 0], ["Ni", "1c", 0.5, 0.5, 0.5], ["Bi", "2e", 0, 0, 0.2502], ["Bi", "2f", 0.5, 0.5, 0.2513], ["Bi", "2g", 0, 0.5, 0.432], ["Bi", "2g", 0, 0.5, 0.9271]], "relaxed_in": "r²SCAN+rVV10", "starting_structure": "a calculated one, made by putting other elements into a structure from the Materials Project or the Crystallography Open Database and relaxing it with the learned potential PET-OMat"}, "ground_state": {"method": "r²SCAN+rVV10", "program": "our DFT code", "energy_above_hull_meV_per_atom": 40, "magnetic_order": "none"}, "run_times": {"this_property": ["Our DFT code, r²SCAN+rVV10 single point with Bader charges (15 atoms, 256 k-points): 33 s on 16 vCPUs (Intel Xeon)."]}}